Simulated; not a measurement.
{"formula": "Ho2Au2Sn", "space_group": "P4_2/mnm", "property": "band gap", "method": {"name": "HSE06, without phonons or spin–orbit coupling", "program": "our DFT code", "known_error": "In our tests HSE06 closed several narrow gaps, of up to 0.3 eV, and an optical one of 0.75 eV. A zero can also be false where the real crystal has a lower symmetry."}, "notes": ["The remaining notes are on the crystal's structure and ground state.", "Ho is calculated as trivalent, with its 4f electrons held in the core, so their moment and levels are left out. Its PAW file is pslibrary's, regenerated with an added f projector that was set by agreement with VASP.", "The ground state's values with spin–orbit coupling are our DFT code's without it, plus the changes that VASP finds in r²SCAN, since our DFT code can't add it with our PAW files that hold 4f electrons in the core."], "caution": "The crystal's structure or ground state is in some doubt; see the notes after the results.", "values": {"band_gap_eV": 0.0}, "structure": {"cell": {"a": 7.822, "c": 7.454}, "sites": [["Ho", "4f", 0.1591, 0.1591, 0], ["Ho", "4g", 0.3185, 0.6815, 0], ["Au", "8j", 0.3722, 0.3722, 0.2258], ["Sn", "4d", 0, 0.5, 0.25]], "relaxed_in": "r²SCAN", "starting_structure": "a calculated one from the Materials Project"}, "ground_state": {"method": "r²SCAN", "program": "our DFT code", "energy_above_hull_meV_per_atom": 39, "band_gap_eV": 0.0, "band_gap_with_spin_orbit_eV": 0.0, "magnetic_order_without_4f_moments": "none"}, "notes_on_the_results": {"notes": ["The remaining notes are on the crystal's structure and ground state.", "Learned potentials relaxed some other structures of this formula and put them higher, and DFT didn't calculate them, so one may still be lower."]}, "run_times": {"this_property": ["Our DFT code, HSE06 single point with band energies (20 atoms, 36 k-points, bands at 6 k-points): 10 min on 16 vCPUs (AMD EPYC)."]}}